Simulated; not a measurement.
{"formula": "Ca3Mo2O7", "space_group": "Cc", "property": "thermal expansion", "method": {"name": "the quasi-harmonic approximation to first order (Grüneisen's relation), by finite displacements in r²SCAN+U", "program": "The DFT code for the forces and stresses, with our own scripts for the phonons and their sums", "known_error": "In our test of r²SCAN on 31 insulators without moments, mostly simple and all bonded in three dimensions, the mean coefficient near 300 K was typically 9% from the measured one, and nine in ten were within 20%, while the seven whose axes were compared, all uniaxial, were typically 1 × 10⁻⁶/K off along an axis and 4 at worst, which a crystal that expands more may exceed."}, "notes": ["The phonons are frozen waves at 4 special wavevectors, in supercells of up to 48 atoms, with the crystal pulled and pushed by up to 0.8%.", "The modes and the stiffness are kept as at 0 K, so above 300 K a real crystal's coefficient usually rises further than these do.", "The full quasi-harmonic approximation, which lets the crystal soften as it swells and here, as a simplification, takes each frequency as a straight line in the strain, tends to overshoot in insulators.", "The listed modes are at the volume of 0 K, and their Grüneisen parameters are for pressure from all sides. A single mode's is less sure than a group's, above all at a low frequency.", "Left out are defects, melting and other changes of phase, and any anharmonicity beyond the modes' shift with strain.", "The spins are held in their order of 0 K at every temperature, so the change of volume as that order is lost, as in Invar, is left out too, as is their heat capacity.", "Heat's excitation of an ion's low-lying d or f levels isn't calculated, so where such levels are unequally filled the axes can be far off.", "A mean coefficient is over the directions, and at one temperature unless a range is named. The bulk moduli are Reuss's bound. Those at 0 and 300 K are the static lattice's at those temperatures' volumes, so they have only the softening that comes from swelling. The modes are grouped by frequency, and their Grüneisen parameters are weighted by heat capacity. Those, the thermal pressures and any compliances are at the volume of 0 K with zero-point motion, and the mean coefficient is the thermal pressure over three times the modulus there.", "Wavevectors q are in the reciprocal axes of the conventional cell.", "The remaining notes are on the crystal's structure and ground state.", "The gap in r²SCAN+U may be too narrow, but a U on Mo or W can also open a gap in a crystal that is really a metal.", "r²SCAN+U can choose the wrong magnetic order, or give one to a crystal that really has none.", "With a U, an order of the d orbitals can distort a crystal far more than it really does."], "caution": "Some of these results are doubtful; see the notes after them.", "structure": {"cell": {"a": 19.339, "b": 5.528, "c": 5.706, "beta": 90.16}, "sites": [["Ca", "4a", 0, 0.2342, 0], ["Ca", "4a", 0.1889, 0.2415, 0.8916], ["Ca", "4a", 0.3114, 0.2576, 0.3885], ["Mo", "4a", 0.1005, 0.2522, 0.4461], ["Mo", "4a", 0.3992, 0.2481, 0.9427], ["O", "4a", 0.0812, 0.0447, 0.7514], ["O", "4a", 0.1186, 0.4552, 0.1451], ["O", "4a", 0.1999, 0.164, 0.4788], ["O", "4a", 0.3001, 0.3379, 0.9808], ["O", "4a", 0.38, 0.0535, 0.6549], ["O", "4a", 0.4205, 0.4451, 0.2356], ["O", "4a", 0.4997, 0.1581, 0.9169]], "relaxed_in": "r²SCAN+U (U = 2.7 eV on Mo)", "starting_structure": "a calculated one from the Materials Project"}, "values": {"mean_linear_expansion_at_300_K_1e-6_per_K": 7.6, "expansion_by_axis_at_300_K_1e-6_per_K": {"a": 11.9, "b": 13.8, "c": -2.9}, "principal_expansions_at_300_K_1e-6_per_K": [-2.9, 11.9, 13.8], "mean_linear_expansion_by_temperature_1e-6_per_K": {"100 K": 2.8, "200 K": 6.1, "300 K": 7.6, "400 K": 8.3, "500 K": 8.7, "700 K": 9.1, "1000 K": 9.4, "1300 K": null}, "mean_linear_expansion_from_300_to_1000_K_1e-6_per_K": 8.9, "fully_quasi_harmonic_expansion_at_300_K_1e-6_per_K": 7.8, "mean_gruneisen_parameter_at_300_K": 1.33, "mean_frequency_by_third_of_the_modes_cm-1": {"lowest": 161, "middle": 300, "highest": 527}, "gruneisen_parameter_by_third_of_the_modes": {"lowest": 1.2, "middle": 1.5, "highest": 1.3}, "part_of_mean_expansion_by_third_of_the_modes_1e-6_per_K": {"lowest": 2.7, "middle": 3.0, "highest": 1.9}, "thermal_pressure_at_300_K_MPa_per_K": 3.4, "zero_point_swelling_percent_of_volume": 0.7, "volume_at_300_K_Å3_per_atom": 12.84, "density_at_300_K_g_per_cm3": 4.57, "static_bulk_modulus_GPa": 155, "bulk_modulus_at_0_K_GPa": 151, "bulk_modulus_at_300_K_GPa": 149, "heat_capacity_at_constant_pressure_at_300_K_J_per_K_mol_atoms": 20.1, "specific_heat_at_300_K_J_per_g_K": 0.569, "calculated_wavevectors": [{"at": "q = (1, 0, 0)", "percent_of_zone": 25.0, "modes_as_cm-1_and_gruneisen_parameter": [[56, -0.3], [60, 0.0], [66, 0.4], [73, 0.7], [103, 1.6], [138, 2.0], [140, 2.1], [143, 1.7], [148, 1.8], [151, 1.7], [164, 1.9], [171, 0.86], [173, 1.27], [183, 1.44], [187, 1.59], [192, 2.02], [193, 1.92], [208, 1.41], [208, 1.56], [213, 1.77], [217, 1.6], [220, 1.57], [223, 1.33], [230, 1.39], [230, 1.43], [238, 2.14], [242, 1.91], [252, 1.02], [258, 1.13], [268, 1.47], [272, 1.0], [274, 1.01], [278, 1.69], [283, 1.85], [286, 1.06], [288, 1.42], [306, 1.69], [311, 1.74], [313, 0.98], [322, 1.7], [323, 1.31], [330, 1.66], [333, 1.72], [341, 1.42], [342, 1.3], [355, 1.29], [361, 1.3], [384, 1.52], [387, 0.91], [392, 1.13], [403, 0.91], [409, 0.93], [411, 1.03], [417, 0.97], [418, 0.92], [425, 0.99], [426, 1.19], [459, 0.98], [503, 2.1], [503, 2.09], [509, 2.05], [523, 1.88], [523, 1.77], [533, 1.6], [588, 1.61], [613, 1.57], [622, 1.66], [653, 1.07], [682, 1.16], [710, 1.1], [728, 1.15], [735, 1.17]]}, {"at": "q = (1, 0, 1/2)", "percent_of_zone": 25.0, "modes_as_cm-1_and_gruneisen_parameter": [[99, 0.9], [99, 0.9], [113, 1.3], [113, 1.3], [118, 1.3], [118, 1.3], [128, 0.9], [128, 0.9], [136, 0.8], [136, 0.8], [153, 1.4], [153, 1.4], [177, 1.48], [177, 1.48], [178, 1.61], [178, 1.61], [194, 1.91], [194, 1.91], [213, 1.75], [213, 1.75], [224, 1.4], [224, 1.4], [229, 1.65], [229, 1.65], [236, 1.52], [236, 1.52], [250, 1.77], [250, 1.77], [259, 1.76], [259, 1.76], [270, 1.51], [270, 1.51], [279, 1.4], [279, 1.4], [289, 1.49], [289, 1.49], [304, 1.6], [304, 1.6], [317, 1.18], [317, 1.18], [325, 1.33], [325, 1.33], [341, 0.96], [341, 0.96], [361, 0.96], [361, 0.96], [371, 1.26], [371, 1.26], [381, 1.36], [381, 1.36], [399, 1.18], [399, 1.18], [423, 1.03], [423, 1.03], [432, 0.95], [432, 0.95], [448, 0.87], [448, 0.87], [527, 1.66], [527, 1.66], [554, 1.8], [554, 1.8], [566, 1.67], [566, 1.67], [580, 1.79], [580, 1.79], [606, 1.44], [606, 1.44], [709, 1.16], [709, 1.16], [729, 1.18], [729, 1.18]]}, {"at": "q = (1/2, 1/2, 0)", "percent_of_zone": 25.0, "modes_as_cm-1_and_gruneisen_parameter": [[72, -2.2], [97, 0.0], [109, 0.7], [114, 1.5], [123, 1.0], [127, 0.3], [128, 1.0], [132, 1.3], [142, 0.8], [146, 1.1], [151, 1.4], [153, 1.5], [158, 1.5], [167, 1.3], [182, 1.52], [189, 1.93], [199, 2.02], [201, 2.1], [204, 2.17], [211, 1.79], [216, 1.76], [220, 1.4], [222, 1.46], [227, 1.63], [229, 1.88], [237, 1.83], [244, 1.6], [245, 1.64], [250, 1.77], [254, 1.59], [256, 1.66], [266, 1.41], [279, 2.16], [280, 2.08], [285, 1.28], [300, 1.13], [303, 1.31], [311, 0.88], [316, 0.99], [320, 0.93], [330, 1.19], [336, 1.52], [341, 1.41], [352, 1.16], [353, 1.32], [355, 1.46], [366, 1.27], [370, 0.92], [378, 1.23], [389, 0.93], [395, 1.14], [398, 1.09], [421, 0.99], [424, 0.98], [439, 1.17], [442, 1.17], [451, 0.97], [465, 0.92], [515, 1.69], [527, 1.65], [550, 1.9], [556, 1.86], [560, 1.8], [565, 1.59], [584, 1.55], [590, 1.72], [601, 1.46], [604, 1.48], [705, 1.15], [713, 1.16], [716, 1.16], [735, 1.17]]}, {"at": "q = (1/2, 1/2, 1/2)", "percent_of_zone": 25.0, "modes_as_cm-1_and_gruneisen_parameter": [[98, 0.0], [100, 0.0], [103, -0.7], [105, -0.4], [125, 0.6], [127, 0.8], [136, 1.5], [137, 1.6], [142, 1.1], [144, 1.2], [152, 1.2], [152, 1.0], [156, 0.5], [160, 0.6], [169, 1.2], [171, 1.14], [187, 0.84], [187, 1.47], [190, 1.31], [192, 1.15], [201, 1.33], [202, 1.44], [207, 1.59], [214, 1.52], [223, 1.36], [224, 1.46], [234, 1.58], [241, 1.64], [249, 1.75], [257, 1.77], [272, 1.98], [276, 1.95], [283, 1.9], [289, 1.98], [294, 1.93], [299, 1.77], [307, 1.58], [310, 1.49], [316, 1.61], [318, 1.56], [339, 1.59], [342, 1.36], [348, 1.58], [352, 1.55], [358, 1.43], [362, 1.36], [365, 1.36], [370, 1.09], [386, 1.19], [389, 0.99], [395, 1.2], [397, 1.01], [434, 1.05], [435, 1.03], [444, 0.97], [445, 0.99], [463, 0.97], [465, 1.03], [499, 2.1], [501, 2.08], [510, 2.08], [511, 2.07], [541, 1.45], [544, 1.46], [566, 1.35], [571, 1.34], [598, 1.58], [600, 1.55], [713, 1.17], [714, 1.17], [723, 1.2], [723, 1.2]]}]}, "ground_state": {"method": "r²SCAN+U", "program": "dft", "energy_above_hull_meV_per_atom": 10, "magnetic_order": "antiferromagnetic"}, "notes_on_the_results": {"notes": ["As a check, a set that samples the zone more coarsely (one special wavevector, in a supercell of 48 atoms) gives a mean coefficient of 7.6 × 10⁻⁶/K and a mean Grüneisen parameter of 1.34, both at 300 K. In one direction the two sets' coefficients differ by up to 1.3 × 10⁻⁶/K. Both sets were chosen by the learned potential PET-OMat, which gives 8.6 × 10⁻⁶/K for the mean coefficient at 300 K, on a structure that the potential relaxed and DFT didn't.", "By 1300 K its length in one direction has changed by over 1.7%, beyond which this first-order theory isn't trusted. At face value, and if the crystal stays solid, its mean coefficient is 9.5 × 10⁻⁶/K at 1300 K, which isn't counted as a result.", "In the coarser set of wavevectors, the Grüneisen parameters of the groups of modes differ by up to 0.13, and their mean frequencies by up to 1%.", "Modes with a negative Grüneisen parameter cancel 1% of what the rest adds to the mean coefficient. In the coarser set that share is 1%.", "In so low a symmetry the expansion's principal directions needn't be the cell's axes. That of the lowest coefficient lies at 90° to a, 90° to b and 0° to c, and that of the highest at 90° to a, 0° to b and 90° to c. At the rate that holds at 300 K, β changes by +0.01° for each 1000 K.", "In DFT the crystal has no imaginary mode at the wavevectors that were calculated for these numbers, near the volume that zero-point motion gives it. It is stable throughout the zone in the learned potential PET-OMat, on a structure that the potential relaxed and DFT didn't.", "A separate calculation of its harmonic spectrum, by frozen waves, found no imaginary mode at its own wavevectors.", "The remaining notes are on the crystal's structure and ground state.", "The crystal's relaxation began in space group Cmc2_1 with 24 atoms in the primitive cell, and didn't keep that symmetry."]}, "run_times": {"this_property": ["The learned potential PET-OMat, relaxation, and quasi-harmonic phonons in supercells (24-atom unit cell): 4.0 min on 16 vCPUs (AMD EPYC).", "r²SCAN+U single point, 2124 runs (spin-polarised): from 19 s (24 atoms, 72 k-points) to 9.0 min (48 atoms, 48 k-points) on 16 vCPUs, summing to 91 h.", "Together these used 1459 vCPU-hours."]}}